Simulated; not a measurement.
{"formula": "Li2LaYSe4", "space_group": "P2/m", "property": "Bader charges", "method": {"name": "r²SCAN, with Bader's analysis of the density", "program": "our DFT code", "known_error": "In our tests on over 100 crystals, our DFT code's and VASP's mean charges of an element differed by 0.01 e in the median, and by about 0.3 e at most, in perchlorates, where our DFT code's match a calculation with all the electrons."}, "notes": ["A Bader charge is not an oxidation state: in a salt it's usually smaller, and in an alloy it also counts how the atoms share the space.", "Our own script averages the atoms' charges, and gives any maximum of the density on a bond between two like atoms of a non-metal or metalloid to those atoms.", "The remaining notes are on the crystal's structure and ground state.", "The gap in r²SCAN is typically 20 to 30% too narrow, by our tests."], "structure": {"cell": {"a": 6.945, "b": 4.18, "c": 7.254, "beta": 110.38}, "sites": [["Li", "1a", 0, 0, 0], ["Li", "1f", 0, 0.5, 0.5], ["La", "1e", 0.5, 0.5, 0], ["Y", "1g", 0.5, 0, 0.5], ["Se", "2m", 0.2423, 0, 0.7355], ["Se", "2n", 0.2468, 0.5, 0.2593]], "relaxed_in": "r²SCAN", "starting_structure": "a calculated one from the Alexandria database"}, "values": {"mean_charges_e": {"Li": 0.91, "La": 1.83, "Y": 1.97, "Se": -1.41}, "mean_basin_volumes_Å3": {"Li": 4.2, "La": 21.4, "Y": 15.3, "Se": 38.1}}, "ground_state": {"method": "r²SCAN", "program": "our DFT code", "energy_above_hull_meV_per_atom": 26, "magnetic_order": "none"}, "run_times": {"this_property": ["Our DFT code, r²SCAN single point with Bader charges (8 atoms, 200 k-points): 24 s on 4 vCPUs (Intel Xeon)."]}}